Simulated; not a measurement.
{"series": "Guests in place of Al at the coincidence interface of RuAl(110) with Ti(0001)", "what_changes": "the guest", "about": "These values are gathered from the members' own records, and the series may have further members that aren't given here. A pair of members is compared in the methods that have both. The methods disagree on it if two put it in opposite orders, each by more than any stated margin, and it's otherwise too close to tell if one is within that margin. Signs are counted likewise. A percentage is null where the mean size is within the margin. Agreement between methods doesn't show that they're right.", "quantities": [{"quantity": "segregation energy, in eV: the guest's lowest form at the interface less its lowest in the bulk, so negative where it's bound", "methods_and_checks": [{"for": ["Si in place of Al", "P in place of Al", "S in place of Al", "Cl in place of Al", "Cu in place of Al", "Ru in place of Al"], "about": "r²SCAN relaxations, from a learned potential's search, with the other methods as single points on those structures, scaled to their own lattices. They're at 0 K, with one guest in a small periodic cell. A guest is kept to its named sort of site, in the bulk too, though it may prefer another. In our tests on 6 cases at interfaces, twice the area moved the lowest segregation energy by 0.04 eV on average (8% of the mean size, and at most 0.11 eV), and the change in the work of separation by 0.07 eV on average (8% of the mean size, and at most 0.18 eV). Harder searches on other potentials found a form over 0.05 eV lower, in the bulk or at the interface, in none of 20 random cases, and on the faces in 4 of 20. None of those tests had a compound wire or SiO2. Too few measurements could be compared to pass or fail our segregation energies at interfaces. Against the only one, a loosely measured enthalpy at Al's interface with Al₂O₃, r²SCAN bound the guest too weakly, by 57% of the measured size."}, {"for": ["Mn in place of Al"], "about": "r²SCAN relaxations, from a learned potential's search, with the other methods as single points on those structures, scaled to their own lattices. They're at 0 K, with one guest in a small periodic cell. A guest is kept to its named sort of site, in the bulk too, though it may prefer another. In our tests on 6 cases at interfaces, twice the area moved the lowest segregation energy by 0.04 eV on average (8% of the mean size, and at most 0.11 eV), and the change in the work of separation by 0.07 eV on average (8% of the mean size, and at most 0.18 eV). Harder searches on other potentials found a form over 0.05 eV lower, in the bulk or at the interface, in none of 20 random cases, and on the faces in 4 of 20. None of those tests had a compound wire or SiO2. Too few measurements could be compared to pass or fail our segregation energies at interfaces. Against the only one, a loosely measured enthalpy at Al's interface with Al₂O₃, r²SCAN bound the guest too weakly, by 57% of the measured size."}], "members": [{"member": "Si in place of Al", "note": "Some forms at the interface were set aside, since their host stayed below the clean cell's energy without the guest. So that cell isn't its own lowest form. A form at the interface that relaxed about 0.1 eV lower isn't counted, since in it the host took a lower form of its own, whose gain isn't in that figure.", "r²SCAN": -0.04, "PBEsol": -0.01, "RPBE": -0.04}, {"member": "P in place of Al", "r²SCAN": -0.21, "PBEsol": -0.15, "RPBE": -0.18}, {"member": "S in place of Al", "r²SCAN": -0.51, "PBEsol": -0.42, "RPBE": -0.5}, {"member": "Cl in place of Al", "r²SCAN": -1.23, "PBEsol": -1.15, "RPBE": -1.32}, {"member": "Mn in place of Al", "note": "Some forms at the interface were set aside, since their host stayed below the clean cell's energy without the guest. So that cell isn't its own lowest form. A form at the interface that relaxed about 0.1 eV lower isn't counted, since in it the host took a lower form of its own, whose gain isn't in that figure.", "r²SCAN": -0.02, "PBEsol": 0.02, "RPBE": -0.01}, {"member": "Cu in place of Al", "note": "Some forms at the interface were set aside, since their host stayed below the clean cell's energy without the guest. So that cell isn't its own lowest form. A form at the interface that relaxed about 1.0 eV lower isn't counted, since in it the host took a lower form of its own, whose gain isn't in that figure.", "r²SCAN": -0.6, "PBEsol": -0.58, "RPBE": -0.59}, {"member": "Ru in place of Al", "note": "Some forms at the interface were set aside, since their host stayed below the clean cell's energy without the guest. So that cell isn't its own lowest form. A form at the interface that relaxed about 1.6 eV lower isn't counted, since in it the host took a lower form of its own, whose gain isn't in that figure.", "r²SCAN": -0.53, "PBEsol": -0.89, "RPBE": -0.74}], "agreement": {"margin": 0.05, "PBEsol against r²SCAN": {"on_each_member's_sign": {"agree": 5, "disagree": 0, "too_close_to_tell": 2}, "on_each_pair's_order": {"agree": 18, "disagree": 1, "too_close_to_tell": 2}, "mean_difference": -0.00571, "mean_absolute_difference_as_percent_of_the_mean_size": 21.7, "mean_absolute_difference_in_changes_between_members_as_percent_of_their_mean_size": 29.6}, "RPBE against r²SCAN": {"on_each_member's_sign": {"agree": 5, "disagree": 0, "too_close_to_tell": 2}, "on_each_pair's_order": {"agree": 18, "disagree": 1, "too_close_to_tell": 2}, "mean_difference": -0.0343, "mean_absolute_difference_as_percent_of_the_mean_size": 11.5, "mean_absolute_difference_in_changes_between_members_as_percent_of_their_mean_size": 18.3}}}, {"quantity": "change in the ideal work of separation, in eV for each guest, when the interface is parted into two free faces, with the guest on the face of the wire", "methods_and_checks": [{"for": ["Si in place of Al", "P in place of Al", "S in place of Al", "Cl in place of Al", "Cu in place of Al", "Ru in place of Al"], "about": "r²SCAN relaxations, from a learned potential's search, with the other methods as single points on those structures, scaled to their own lattices. They're at 0 K, with one guest in a small periodic cell. A guest is kept to its named sort of site, in the bulk too, though it may prefer another. In our tests on 6 cases at interfaces, twice the area moved the lowest segregation energy by 0.04 eV on average (8% of the mean size, and at most 0.11 eV), and the change in the work of separation by 0.07 eV on average (8% of the mean size, and at most 0.18 eV). Harder searches on other potentials found a form over 0.05 eV lower, in the bulk or at the interface, in none of 20 random cases, and on the faces in 4 of 20. None of those tests had a compound wire or SiO2. This sort missed its lab check, of the sign of a guest's effect on adhesion. With the guest in the lowest form that counted on either face, r²SCAN (in some cases r²SCAN+rVV10) had the right sign in 12 of 13 cases where it lowers a measured adhesion, and in 6 of 11 where it raises one (3 of 11 before we found values on oxides' faces unsound, and stopped counting them). With the guest kept on the wire's face those were 9 of 13 and 9 of 11. Most of the measurements are loose, and a bare face can be far more reactive than a real one."}, {"for": ["Mn in place of Al"], "about": "r²SCAN relaxations, from a learned potential's search, with the other methods as single points on those structures, scaled to their own lattices. They're at 0 K, with one guest in a small periodic cell. A guest is kept to its named sort of site, in the bulk too, though it may prefer another. In our tests on 6 cases at interfaces, twice the area moved the lowest segregation energy by 0.04 eV on average (8% of the mean size, and at most 0.11 eV), and the change in the work of separation by 0.07 eV on average (8% of the mean size, and at most 0.18 eV). Harder searches on other potentials found a form over 0.05 eV lower, in the bulk or at the interface, in none of 20 random cases, and on the faces in 4 of 20. None of those tests had a compound wire or SiO2. This sort missed its lab check, of the sign of a guest's effect on adhesion. With the guest in the lowest form that counted on either face, r²SCAN (in some cases r²SCAN+rVV10) had the right sign in 12 of 13 cases where it lowers a measured adhesion, and in 6 of 11 where it raises one (3 of 11 before we found values on oxides' faces unsound, and stopped counting them). With the guest kept on the wire's face those were 9 of 13 and 9 of 11. Most of the measurements are loose, and a bare face can be far more reactive than a real one."}], "members": [{"member": "Si in place of Al", "note": "Some forms at the interface were set aside, since their host stayed below the clean cell's energy without the guest. So that cell isn't its own lowest form. A form at the interface that relaxed about 0.1 eV lower isn't counted, since in it the host took a lower form of its own, whose gain isn't in that figure. In r²SCAN, PBEsol and RPBE, on the faces, the cell without the guest is magnetic, and the guest can change its moments. The clean RuAl parts more easily within itself, so this isn't where the joint would break, and its own atoms may also gain by staying on the other face.", "r²SCAN": -0.08, "PBEsol": -0.04, "RPBE": -0.09}, {"member": "P in place of Al", "note": "In r²SCAN, PBEsol and RPBE, on the faces, the cell without the guest is magnetic, and the guest can change its moments. The clean RuAl parts more easily within itself, so this isn't where the joint would break, and its own atoms may also gain by staying on the other face.", "r²SCAN": -0.49, "PBEsol": -0.42, "RPBE": -0.49}, {"member": "S in place of Al", "note": "In r²SCAN, PBEsol and RPBE, on the faces, the cell without the guest is magnetic, and the guest can change its moments. The clean RuAl parts more easily within itself, so this isn't where the joint would break, and its own atoms may also gain by staying on the other face.", "r²SCAN": -0.95, "PBEsol": -0.89, "RPBE": -0.94}, {"member": "Cl in place of Al", "note": "In r²SCAN, PBEsol and RPBE, on the faces, the cell without the guest is magnetic, and the guest can change its moments. The clean RuAl parts more easily within itself, so this isn't where the joint would break, and its own atoms may also gain by staying on the other face.", "r²SCAN": -2.53, "PBEsol": -1.87, "RPBE": -2.29}, {"member": "Mn in place of Al", "r²SCAN": -0.09, "PBEsol": -0.12, "RPBE": -0.08}, {"member": "Cu in place of Al", "note": "Some forms at the interface were set aside, since their host stayed below the clean cell's energy without the guest. So that cell isn't its own lowest form. A form at the interface that relaxed about 1.0 eV lower isn't counted, since in it the host took a lower form of its own, whose gain isn't in that figure. In r²SCAN, PBEsol and RPBE, on the faces, the cell without the guest is magnetic, and the guest can change its moments. The clean RuAl parts more easily within itself, so this isn't where the joint would break, and its own atoms may also gain by staying on the other face.", "r²SCAN": 0.31, "PBEsol": 0.42, "RPBE": 0.33}, {"member": "Ru in place of Al", "note": "Some forms at the interface were set aside, since their host stayed below the clean cell's energy without the guest. So that cell isn't its own lowest form. A form at the interface that relaxed about 1.6 eV lower isn't counted, since in it the host took a lower form of its own, whose gain isn't in that figure. In r²SCAN, PBEsol and RPBE, on the faces, the cell without the guest is magnetic, and the guest can change its moments. The clean RuAl parts more easily within itself, so this isn't where the joint would break, and its own atoms may also gain by staying on the other face.", "r²SCAN": 0.37, "PBEsol": 0.74, "RPBE": 0.6}], "agreement": {"margin": 0.05, "PBEsol against r²SCAN": {"on_each_member's_sign": {"agree": 6, "disagree": 0, "too_close_to_tell": 1}, "on_each_pair's_order": {"agree": 20, "disagree": 0, "too_close_to_tell": 1}, "mean_difference": 0.183, "mean_absolute_difference_as_percent_of_the_mean_size": 27.8, "mean_absolute_difference_in_changes_between_members_as_percent_of_their_mean_size": 23.9}, "RPBE against r²SCAN": {"on_each_member's_sign": {"agree": 7, "disagree": 0}, "on_each_pair's_order": {"agree": 20, "disagree": 0, "too_close_to_tell": 1}, "mean_difference": 0.0714, "mean_absolute_difference_as_percent_of_the_mean_size": 10.8, "mean_absolute_difference_in_changes_between_members_as_percent_of_their_mean_size": 10.5}}}, {"quantity": "change in the ideal work of separation, in eV for each guest, when the interface is parted into two free faces, with the guest on the face of the other material", "methods_and_checks": ["r²SCAN relaxations, from a learned potential's search, with the other methods as single points on those structures, scaled to their own lattices. They're at 0 K, with one guest in a small periodic cell. A guest is kept to its named sort of site, in the bulk too, though it may prefer another. In our tests on 6 cases at interfaces, twice the area moved the lowest segregation energy by 0.04 eV on average (8% of the mean size, and at most 0.11 eV), and the change in the work of separation by 0.07 eV on average (8% of the mean size, and at most 0.18 eV). Harder searches on other potentials found a form over 0.05 eV lower, in the bulk or at the interface, in none of 20 random cases, and on the faces in 4 of 20. None of those tests had a compound wire or SiO2. This sort missed its lab check, of the sign of a guest's effect on adhesion. With the guest in the lowest form that counted on either face, r²SCAN (in some cases r²SCAN+rVV10) had the right sign in 12 of 13 cases where it lowers a measured adhesion, and in 6 of 11 where it raises one (3 of 11 before we found values on oxides' faces unsound, and stopped counting them). With the guest kept on the wire's face those were 9 of 13 and 9 of 11. Most of the measurements are loose, and a bare face can be far more reactive than a real one."], "members": [{"member": "Si in place of Al", "note": "Some forms at the interface were set aside, since their host stayed below the clean cell's energy without the guest. So that cell isn't its own lowest form. A form at the interface that relaxed about 0.1 eV lower isn't counted, since in it the host took a lower form of its own, whose gain isn't in that figure. In r²SCAN, PBEsol and RPBE, on the faces, the cell without the guest is magnetic, and the guest can change its moments. The clean RuAl parts more easily within itself, so this isn't where the joint would break, and its own atoms may also gain by staying on the other face.", "r²SCAN": 3.09, "PBEsol": 3.45, "RPBE": 3.03}, {"member": "P in place of Al", "note": "In r²SCAN, PBEsol and RPBE, on the faces, the cell without the guest is magnetic, and the guest can change its moments. The clean RuAl parts more easily within itself, so this isn't where the joint would break, and its own atoms may also gain by staying on the other face.", "r²SCAN": 1.31, "PBEsol": 1.8, "RPBE": 1.25}, {"member": "S in place of Al", "note": "In r²SCAN, PBEsol and RPBE, on the faces, the cell without the guest is magnetic, and the guest can change its moments. The clean RuAl parts more easily within itself, so this isn't where the joint would break, and its own atoms may also gain by staying on the other face.", "r²SCAN": -1.4, "PBEsol": -0.75, "RPBE": -1.33}, {"member": "Cl in place of Al", "note": "In r²SCAN, PBEsol and RPBE, on the faces, the cell without the guest is magnetic, and the guest can change its moments. The clean RuAl parts more easily within itself, so this isn't where the joint would break, and its own atoms may also gain by staying on the other face.", "r²SCAN": -3.68, "PBEsol": -2.88, "RPBE": -3.38}, {"member": "Cu in place of Al", "note": "Some forms at the interface were set aside, since their host stayed below the clean cell's energy without the guest. So that cell isn't its own lowest form. A form at the interface that relaxed about 1.0 eV lower isn't counted, since in it the host took a lower form of its own, whose gain isn't in that figure. In r²SCAN, PBEsol and RPBE, on the faces, the cell without the guest is magnetic, and the guest can change its moments. The clean RuAl parts more easily within itself, so this isn't where the joint would break, and its own atoms may also gain by staying on the other face.", "r²SCAN": 1.67, "PBEsol": 1.84, "RPBE": 1.39}, {"member": "Ru in place of Al", "note": "Some forms at the interface were set aside, since their host stayed below the clean cell's energy without the guest. So that cell isn't its own lowest form. A form at the interface that relaxed about 1.6 eV lower isn't counted, since in it the host took a lower form of its own, whose gain isn't in that figure. In r²SCAN, PBEsol and RPBE, on the faces, the cell without the guest is magnetic, and the guest can change its moments. The clean RuAl parts more easily within itself, so this isn't where the joint would break, and its own atoms may also gain by staying on the other face.", "r²SCAN": 1.44, "PBEsol": 1.74, "RPBE": 1.28}], "agreement": {"margin": 0.05, "all methods": {"on_each_member's_sign": {"agree": 6, "disagree": 0}, "on_each_pair's_order": {"agree": 13, "disagree": 1, "too_close_to_tell": 1}}, "PBEsol against r²SCAN": {"on_each_member's_sign": {"agree": 6, "disagree": 0}, "on_each_pair's_order": {"agree": 13, "disagree": 1, "too_close_to_tell": 1}, "mean_difference": 0.462, "mean_absolute_difference_as_percent_of_the_mean_size": 22.0, "mean_absolute_difference_in_changes_between_members_as_percent_of_their_mean_size": 10.0}, "RPBE against r²SCAN": {"on_each_member's_sign": {"agree": 6, "disagree": 0}, "on_each_pair's_order": {"agree": 14, "disagree": 0, "too_close_to_tell": 1}, "mean_difference": -0.0317, "mean_absolute_difference_as_percent_of_the_mean_size": 7.4, "mean_absolute_difference_in_changes_between_members_as_percent_of_their_mean_size": 8.3}}}]}